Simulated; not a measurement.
{"formula": "MgHfRuIr", "space_group": "F-43m", "property": "plasma frequency and Fermi velocity", "method": {"name": "r²SCAN", "program": "The DFT code and BoltzTraP2 26.3.1", "known_error": "In our tests on 28 metals, its plasma frequencies missed the measured ones by 13% in the median and were mostly too high, most of all in the magnets Fe and FeSn, at 1.7 and 2.6 times the measured."}, "notes": ["BoltzTraP2 interpolated the bands from 120 irreducible k-points. The sums over the Fermi surface are at 300 K, without spin–orbit coupling. The plasma frequency is Drude's, unscreened. All electrons are taken to have one mean free path λ, which isn't calculated. Correlations that make electrons heavier are left out."], "values": {"plasma_frequency_eV": 5.86, "rms_fermi_velocity_1e5_m_per_s": 6.02, "resistivity_times_mean_free_path_1e-16_ohm_m2": 9.09}, "structure": {"cell": {"a": 6.334}, "sites": [["Mg", "4a", 0, 0, 0], ["Hf", "4b", 0.5, 0.5, 0.5], ["Ru", "4c", 0.25, 0.25, 0.25], ["Ir", "4d", 0.75, 0.75, 0.75]], "relaxed_in": "r²SCAN", "starting_structure": "a calculated one from the Alexandria database"}, "ground_state": {"method": "r²SCAN", "program": "dft", "energy_above_hull_meV_per_atom": 28, "magnetic_order": "none"}, "notes_on_the_results": {"notes": ["On their own k-mesh, these sums have 0.58 states per eV and atom at the Fermi level."]}, "run_times": {"this_property": ["r²SCAN single point with band energies, 3 runs (4 atoms, 9×9×9 k-mesh): from 9 s (bands at 56 k-points) to 22 s (bands at 320 k-points) on 4 vCPUs (AMD EPYC), summing to 43 s.", "BoltzTraP2, band interpolation and Boltzmann transport, 2 runs (4 atoms, 3 bands): 10 s (120 irreducible k-points) and 11 s (56 irreducible k-points) on 4 vCPUs (AMD EPYC).", "Together these used 4.3 vCPU-minutes."]}}